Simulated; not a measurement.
{"property": "adsorption energy beyond DFT", "adsorbate": "Mo(CO)6", "adsorbate_name": "hexacarbonylmolybdenum", "adsorbate_formula": "C6MoO6", "surface": "dried amorphous SiO₂, with strained, exposed Si and 1.4 free OH per nm²", "series": ["Adsorption of compounds of Mo on dried amorphous SiO₂, with strained, exposed Si and 1.4 free OH per nm², changing the ligands", "Adsorption of Mo(CO)6 on amorphous SiO₂, changing how the surface is ended"], "definition": "The energy of the slab with one adsorbate, less those of the relaxed clean slab and the free adsorbate, so that a negative one means binding. It has no zero-point, thermal or spin–orbit term.", "slab": "The slab was cut from a glass that the learned potential PET-MAD-S 1.6 quenched from the melt, and that r²SCAN+rVV10 relaxed to zero stress. Its lower part is held, and the cut bonds there are capped with H or OH. That potential chose which silanols to condense, and annealed the top, and r²SCAN+rVV10 then chose among several forms. Its cell has 58 O, 29 Si and 8 H, and one adsorbate on one side, which is 0.69 per nm².", "structures": "A value beyond DFT is from single points on r²SCAN+rVV10's lattice and structures, and not at its own minimum. The structure with the adsorbate is the lowest found in which it stays whole, from poses that learned potentials proposed. No atom of it is within bonding distance of the surface, and it has no ordinary hydrogen bond.", "methods": {"RPA": "Exact exchange and the RPA's correlation on PBEsol's orbitals, with PAW, cutoffs of 570 eV for the orbitals and 200 eV for the response, and the DFT code's own corrections for that cutoff and for the mesh. It takes the whole slab, without spin, in a cell 24 Å high, with the Γ point, and the free adsorbate in a box. rSE adds renormalised single excitations.", "CCSD(T)-corrected": "The slab's value in RPA+rSE, plus CCSD(T)'s less RPA+rSE's on the slab's atoms that lie round the adsorbate, which are cut alike from the clean slab. With H on their 15 cut bonds they make a cluster of 3 separate pieces, H6O5Si2, H6O2Si2 and H4Si. CCSD(T) is MP2, extrapolated from triple- and quadruple-zeta sets with half of the counterpoise correction, plus its difference from MP2 in the smaller set, with frozen cores, frozen natural orbitals and a tolerance of 1 meV. The sets are correlation-consistent, with diffuse functions on O, and core–valence ones on Mo, with a pseudopotential past Ni. The cluster's RPA is extrapolated like its MP2, and its functionals take the larger set.", "the functionals": "Plane-wave PAW DFT, with a dipole correction and Gaussian smearing of 0.01 eV, extrapolated to none. r²SCAN+rVV10 relaxed the slabs at a cutoff of 570 eV with the Γ point. rev-vdW-DF2, RPBE-D3, HSE06-D3 and ωB97M-V are self-consistent single points on those structures, at 510 eV (570 for ωB97M-V). D3 is the dftd3 library's, with zero damping for RPBE and Becke–Johnson damping for HSE06. The free adsorbate is in a box, at Γ, relaxed from a conformer that the learned potential OrbMol chose. The DFT code's cutoffs are the middle of a smooth edge, and its single points have its search for lower electronic states. The slab's runs have no spin, and that with the adsorbate was tested for a magnetic state."}, "known_errors": {"beyond DFT": "This sort of face and adsorbate is unchecked against measurements. Against 14 measured energies of small molecules on hydroxylated silica, CCSD(T)-corrected erred by 0.43 eV (79%) on average, nearly all by binding too strongly, which missed our marks; r²SCAN+rVV10 erred by 0.51 eV (95%) in the same cases. All but one set a powder against the best site of one patch of glass, which is a hollow or a strained Si. In tests of convergence alone, a finer mesh or a higher response cutoff moved the RPA by 0.01 eV (1%) on average. A larger cluster moved the corrected value by 0.01 eV (1%). It also keeps the difference between RPA+rSE in plane waves and in Gaussians, which was 0.02 eV (2%) on average and 0.09 eV at most.", "the functionals": "Against 14 measured energies of small molecules on hydroxylated silica, r²SCAN+rVV10 failed our check. It missed them by 0.51 eV on average (95% of their mean), mostly binding too strongly, and changes between like cases by 0.30 eV (326%). The other methods' errors in the energies were 83% in rev-vdW-DF2, 78% in RPBE-D3, 101% in HSE06-D3 and 93% in ωB97M-V. All but one of those cases set a powder against the best site of a small patch of glass, which has deep hollows and strained Si. They leave out additions across a Si–O bond, by a rule made after the first results. On quartz, the one crystal, r²SCAN+rVV10's error was 5%. None of those adsorbates had Mo. In 76 adsorptions of molecules on silicon and, less often, its oxide and nitride, mostly weak ones, the mean differences from our values corrected to CCSD(T) were 8% (0.05 eV) for r²SCAN+rVV10, 10% for rev-vdW-DF2, 12% for ωB97M-V, 15% for RPBE-D3 and 17% for HSE06-D3. In 70 random cases, two searches that were at least as thorough as this one differed by over 0.05 eV in five (by up to 1.2 eV, or about 50%), and in a sixth only one of them found a minimum with the molecule whole. So a lower structure is missed in a few per cent or more. In 25 cases, 1.3 to 2 times the area moved the energy by 0.02 eV on average (1%), and 0.19 at most. In 27 cases on nine crystalline faces, a slab half as thick again moved it by 0.01 eV on average (1%) and 0.08 at most, but on rutile TiO₂(110) the thickness moved it by up to 0.3 eV (12%). "}, "notes": ["This is one patch of 1.5 nm² of one glass, whose sites differ from each other and from other patches'. It has strained small rings, and hollows about 5 Å deep. Its two silanols are a vicinal pair, with no hydrogen bond. One top Si is strongly flattened, and may be unusually reactive.", "The energies here count from a higher, metastable form."], "doubts": ["Some of these results are doubtful; see the notes after them."], "adsorption_energy_eV": {"CCSD(T)-corrected": -0.58, "RPA+rSE": -0.61, "RPA": -0.47, "r²SCAN+rVV10": -0.67, "rev-vdW-DF2": -0.51, "RPBE-D3": -0.57, "HSE06-D3": -0.77, "ωB97M-V": -0.71}, "agreement": "All the methods agree on the sign.", "by_how_much_each_binds_more_than_that_CCSD(T)_value_percent": {"RPA+rSE": 5, "RPA": -19, "r²SCAN+rVV10": 16, "rev-vdW-DF2": -12, "RPBE-D3": -2, "HSE06-D3": 33, "ωB97M-V": 22}, "parts_of_RPA+rSE_eV": {"without_correlation": 0.67, "RPA_correlation": -1.14, "single_excitations": -0.14}, "the_cluster": {"adsorption_energy_on_it_alone_eV": {"r²SCAN+rVV10": -0.28, "ωB97M-V": -0.26, "Hartree–Fock": 0.42, "MP2": -0.26, "RPA": -0.17, "RPA+rSE": -0.28, "CCSD(T)": -0.26}, "the_slab's_CCSD(T)_value_with_r²SCAN+rVV10_in_place_of_RPA+rSE_eV": -0.64, "whole_counterpoise_correction_of_extrapolated_MP2_eV": 0.017, "largest_T1_diagnostic": 0.02, "structure": {"about": "In Å, with z along the outward normal. The cluster's last 15 H are its caps.", "adsorbate": ["Mo 0.00 0.00 0.00", "C -1.62 -0.78 -0.97", "O -2.49 -1.30 -1.51", "C -1.02 -0.12 1.77", "O -1.62 -0.15 2.74", "C -0.62 1.95 -0.08", "O -0.93 3.05 -0.04", "C 0.62 -1.93 0.32", "O 0.92 -3.00 0.61", "C 0.85 0.29 -1.85", "O 1.25 0.53 -2.90", "C 1.72 0.63 0.95", "O 2.68 0.93 1.48"], "cluster": ["Si -2.20 -0.60 -4.96", "O 3.70 -0.98 -3.54", "O -3.32 5.63 -3.20", "Si 2.71 -3.85 -2.46", "O -1.10 5.64 -1.87", "Si 4.00 -1.29 -1.98", "Si -2.37 4.66 -2.31", "O 2.71 -2.35 -1.75", "Si -4.27 2.48 -1.78", "O -3.52 3.90 -1.38", "O -1.64 3.37 -3.02", "O -3.59 1.40 -0.77", "H -4.05 0.56 -0.67", "H -1.86 -0.31 -6.38", "H -3.67 -0.76 -4.86", "H -1.53 -1.86 -4.55", "H -1.83 0.57 -4.13", "H 3.99 -1.24 -4.42", "H -3.88 6.35 -3.52", "H 2.45 -4.02 -3.92", "H 1.61 -4.70 -1.94", "H 4.15 -4.21 -2.43", "H -0.44 6.15 -2.36", "H 5.15 -2.11 -1.52", "H 4.27 0.09 -1.50", "H -3.92 2.21 -3.19", "H -5.74 2.31 -1.66", "H -2.07 2.71 -3.56"]}}, "notes_on_the_results": {"doubts": ["CCSD(T)'s value moves by 0.06 eV if r²SCAN+rVV10 takes RPA+rSE's place, so it is less sure than usual."]}, "run_times": ["r²SCAN+rVV10 and ωB97M-V on capped clusters or the free adsorbate, in a quadruple-zeta basis, in the DFT code (41 atoms): 16 s on one H100.", "r²SCAN+rVV10 and ωB97M-V on capped clusters or the free adsorbate, in a quadruple-zeta basis, in the DFT code (13 atoms): 14 s on 16 vCPUs (AMD EPYC).", "MP2 on capped clusters or the adsorbate, in triple- and quadruple-zeta bases, in the DFT code (41 atoms): 144 s on one H100.", "MP2 on capped clusters or the adsorbate, in triple- and quadruple-zeta bases, in the DFT code (13 atoms): 37 s on 16 vCPUs (AMD EPYC).", "the RPA on PBEsol's orbitals, for capped clusters or the adsorbate, in triple- and quadruple-zeta bases, in the DFT code (41 atoms): 134 s on one H100.", "the RPA on PBEsol's orbitals, for capped clusters or the adsorbate, in triple- and quadruple-zeta bases, in the DFT code (13 atoms): 45 s on 16 vCPUs (AMD EPYC).", "CCSD(T) on capped clusters or the free adsorbate, in a triple-zeta basis, in the DFT code (41 atoms): 50 s on one H100.", "CCSD(T) on capped clusters or the free adsorbate, in a triple-zeta basis, in the DFT code (13 atoms): 110 s on 16 vCPUs (AMD EPYC).", "the RPA on PBEsol's orbitals, in the DFT code (108 atoms): 102 s on one H100.", "the RPA on PBEsol's orbitals, in the DFT code (95 atoms): 83 s on one H200.", "the RPA on PBEsol's orbitals, for the free adsorbate, in the DFT code (13 atoms): 70 s on one H200."]}